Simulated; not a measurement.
{"material": "amorphous SiO₂/largely crystalline HfO₂ with an oxide layer of 50% In and 50% Th", "family": "dipole layers between amorphous silica and largely crystalline hafnia", "design": {"dopant": "Th", "codopant": "In", "share": 50}, "added_cations_1e14_per_cm2": {"In": 3.63, "Th": 3.63}, "method": "Learned potentials made this structure. NEP89 quenched the two films, and PET-MAD relaxed them, and then, with every mass set to 25 u, melted the middle of the stack at 5000 K, held it at 3200 K for 4.5 ps, cooled it to 1400 K in 9 ps and then to 100 K, and relaxed it. r²SCAN at 500 eV (PAW, Γ point, dipole correction) then relaxed it for up to 12 steps, towards 0.12 eV/Å. Atoms tagged 0 stayed where the potentials put them, and those tagged 2 moved as one body. The undoped stacks' and crystalline oxides' values were calculated beforehand in the DFT code, with the same PAW files. A threshold shift is the vacuum step of a blank, which is the same stack with a layer of HfO₂, less this stack's.", "check_against_measurements": "This method missed its check: for six elements, differences between mean shifts were 0.32 V off, where 0.25 was allowed and predicting no change gives 0.44. That supports a large change's direction, and not its size. The other quantities are unchecked. No measured shift was compared for In. No measured shift was compared for Th.", "limits": "There is no silicon channel, gate metal or fixed charge, and the layer was put at the interface by hand. The potentials have no explicit long-range electrostatics. PET-MAD's energies favour large dipoles more than r²SCAN's do, so it probably exaggerates differences between layers. The slab's free faces can set its gap. The melt's height is fixed by an assumed volume for each oxide, which the added thickness mostly repeats.", "note": "This is one small glass. Its step scatters from glass to glass by 0.6 to 1.2 V, depending on the layer, so only the mean of many is a prediction. A state's shares are as the DFT code divides it among the atoms, and another division would give other shares.", "zero_of_the_shifts": "The blank only adds HfO₂ to HfO₂, which should shift nothing, yet its vacuum step lies 0.26 ± 0.05 V from that of the stack with no layer, for an unknown cause. So the zero of these shifts is unsure by about that much, and those from the blank were mostly more negative than the measured ones. This layer's mean shift is negative from the blank and positive from the stack with no layer, so the calculation doesn't show which way it moves a threshold.", "threshold_shift_of_all_cells_V": {"mean": -0.2, "standard_error": 0.065, "cells": 126, "mean_from_the_stack_with_no_layer": 0.063}, "r2SCAN": {"vacuum_step_hafnia_less_silica_eV": 0.467, "slab_gap_eV": 3.418, "highest_filled_state_shares": {"Si": 0.0, "O": 0.94, "Hf": 0.05, "In": 0.01, "Th": 0.0}, "lowest_empty_state_shares": {"Si": 0.02, "O": 0.56, "Hf": 0.09, "In": 0.28, "Th": 0.04}, "threshold_shift_V": -0.863, "largest_force_left_eV_per_angstrom": 0.11, "dopants": {"In": {"effective_coordination_number": 4.71, "oxygen_bond_angstrom": 2.135, "share_of_its_oxygens_on_Si": 0.24, "share_of_its_oxygens_on_Hf": 0.76}, "Th": {"effective_coordination_number": 5.74, "oxygen_bond_angstrom": 2.349, "share_of_its_oxygens_on_Si": 0.5, "share_of_its_oxygens_on_Hf": 0.45}}, "Si_O_Si_bridges": 41, "oxygens_on_one_Si": 14, "O_O_bonds": 0}, "structure_from_the_learned_potentials": {"cell_angstrom": [10.5, 10.5, 30.0], "elements": "Si O O Si Si Si Si O O Si Si O Si O O O O O O Si O O Si O O O O Si O Si O Si O O O O O O Si O O O Si O Si O Si Si O Si O Si Si O O Si O O O O O O O Si O Si O O O O O O O O O O Hf O O O O O O Hf Hf O Hf Hf Hf Hf O Hf O O Hf Hf Hf O O O O O O Hf Hf O O O O O O O Hf O O Hf O O O O O Hf O Hf O O O O O O O Hf O Hf O Hf Hf O O O Hf O Hf Hf O O In O O O In Th O O In O In Th O O Th O O Th O O", "tags": "1110011111001010100011011001101010001010101110000111001010011011011101011112112112111111121112112111212211211121221112212111221212211211211122111111111111111111111111", "positions_angstrom": [[0.436, 0.634, 13.12], [4.2, 4.883, 10.371], [3.737, 7.695, 10.614], [3.596, 3.694, 6.414], [5.059, 10.08, 8.234], [8.988, 4.48, 11.371], [2.944, 4.779, 15.351], [3.486, 8.315, 14.615], [7.675, 5.654, 14.499], [4.045, 9.233, 11.049], [6.963, 6.134, 8.001], [6.933, 4.547, 8.292], [9.345, 9.979, 10.877], [4.485, 0.013, 5.024], [4.415, 5.378, 15.661], [4.47, 0.942, 7.538], [10.472, 9.87, 12.124], [0.477, 1.61, 7.681], [4.698, 9.013, 7.086], [1.615, 8.083, 6.873], [2.436, 7.33, 17.405], [10.245, 5.868, 9.105], [4.222, 6.594, 6.367], [0.032, 4.208, 11.053], [7.998, 3.413, 10.627], [10.227, 4.294, 7.023], [6.672, 10.283, 8.4], [3.376, 6.149, 11.02], [3.991, 1.777, 12.629], [5.058, 1.201, 6.021], [8.875, 4.098, 12.946], [3.952, 9.093, 5.622], [10.054, 0.036, 9.528], [4.401, 7.62, 5.086], [2.312, 8.982, 5.664], [0.42, 6.954, 6.8], [2.952, 3.48, 14.411], [8.428, 6.353, 7.299], [4.215, 3.44, 9.556], [5.656, 6.439, 7.109], [9.674, 1.409, 13.753], [4.059, 3.789, 7.962], [2.838, 1.39, 11.55], [3.206, 2.33, 10.254], [7.168, 3.231, 9.206], [4.502, 2.638, 5.57], [7.608, 0.792, 7.502], [0.862, 3.185, 7.498], [8.03, 2.126, 8.373], [7.717, 7.325, 10.772], [1.216, 10.37, 14.364], [0.821, 4.952, 9.875], [9.959, 5.845, 7.54], [2.048, 3.235, 6.398], [8.21, 0.476, 11.434], [10.395, 0.1, 7.935], [6.894, 7.038, 9.37], [1.39, 3.783, 8.925], [3.802, 5.15, 5.766], [6.892, 7.647, 12.104], [4.603, 9.872, 9.703], [8.996, 0.065, 7.072], [1.878, 6.004, 10.407], [4.179, 2.466, 14.087], [0.916, 9.347, 7.674], [9.192, 5.363, 14.049], [5.703, 2.769, 9.731], [4.914, 9.375, 12.362], [6.688, 1.162, 6.186], [3.201, 6.21, 12.6], [2.917, 7.122, 7.282], [8.471, 5.925, 11.049], [4.055, 2.638, 20.695], [10.253, 3.581, 17.991], [2.939, 2.505, 18.42], [6.663, 0.101, 24.976], [6.434, 4.542, 15.747], [9.535, 9.093, 18.057], [8.592, 5.878, 23.336], [10.098, 4.76, 15.281], [6.349, 8.296, 21.004], [9.857, 3.837, 22.595], [9.376, 6.82, 17.182], [8.37, 3.85, 18.997], [0.753, 6.325, 16.541], [7.549, 7.025, 19.009], [2.769, 0.653, 19.118], [2.583, 7.046, 19.552], [0.037, 2.161, 21.55], [5.19, 5.678, 23.846], [3.346, 7.45, 21.381], [5.496, 2.198, 22.124], [9.22, 2.194, 20.02], [3.503, 9.269, 23.804], [5.827, 10.114, 20.183], [10.216, 5.742, 22.043], [7.529, 7.456, 22.63], [3.111, 5.094, 19.786], [5.396, 3.12, 16.943], [5.202, 9.376, 16.192], [6.575, 4.679, 24.82], [9.66, 1.005, 16.934], [0.295, 7.378, 23.1], [5.423, 9.72, 23.786], [9.711, 7.224, 19.265], [0.854, 6.013, 18.66], [7.336, 2.544, 22.886], [6.148, 5.943, 22.018], [4.588, 7.397, 18.886], [3.854, 10.314, 20.813], [1.914, 2.341, 22.721], [9.049, 7.419, 21.25], [2.667, 0.412, 22.549], [5.988, 7.748, 23.956], [6.333, 6.876, 16.298], [5.948, 6.483, 20.035], [0.837, 8.004, 20.266], [6.308, 0.133, 22.169], [4.548, 3.964, 22.823], [9.342, 5.258, 20.132], [3.436, 6.409, 24.348], [2.785, 3.929, 21.735], [9.041, 9.958, 20.46], [8.785, 0.464, 18.826], [8.471, 9.135, 23.247], [9.815, 0.669, 22.691], [7.447, 2.022, 18.154], [8.827, 2.265, 24.925], [1.405, 0.751, 20.663], [1.763, 5.504, 22.314], [4.383, 1.155, 23.372], [1.615, 4.005, 18.644], [6.3, 1.625, 20.315], [8.105, 0.793, 23.807], [7.054, 9.831, 18.378], [10.106, 9.152, 21.975], [8.229, 3.92, 24.021], [7.846, 4.468, 17.165], [1.151, 3.532, 20.513], [6.336, 4.408, 19.546], [2.386, 7.536, 23.104], [1.381, 9.468, 22.852], [5.203, 2.752, 18.926], [7.7, 8.062, 17.196], [2.772, 10.259, 11.31], [10.097, 6.48, 13.316], [10.204, 9.744, 16.061], [1.386, 1.646, 12.246], [0.633, 8.03, 15.44], [5.587, 3.262, 14.061], [9.447, 2.966, 16.174], [6.28, 0.922, 16.395], [8.824, 8.486, 10.537], [8.114, 9.134, 15.555], [4.33, 7.397, 16.638], [7.641, 2.668, 15.233], [3.05, 10.088, 15.652], [1.57, 7.632, 13.397], [4.159, 1.291, 15.218], [2.098, 4.554, 16.728], [6.136, 8.551, 13.973], [2.114, 10.269, 17.483], [6.59, 0.292, 14.103], [7.547, 1.913, 12.997], [4.788, 0.676, 18.515], [1.96, 5.957, 14.821]]}, "structure_after_r2SCAN": {"cell_angstrom": [10.5, 10.5, 30.0], "elements": "Si O O Si Si Si Si O O Si Si O Si O O O O O O Si O O Si O O O O Si O Si O Si O O O O O O Si O O O Si O Si O Si Si O Si O Si Si O O Si O O O O O O O Si O Si O O O O O O O O O O Hf O O O O O O Hf Hf O Hf Hf Hf Hf O Hf O O Hf Hf Hf O O O O O O Hf Hf O O O O O O O Hf O O Hf O O O O O Hf O Hf O O O O O O O Hf O Hf O Hf Hf O O O Hf O Hf Hf O O In O O O In Th O O In O In Th O O Th O O Th O O", "tags": "1110011111001010100011011001101010001010101110000111001010011011011101011112112112111111121112112111212211211121221112212111221212211211211122111111111111111111111111", "positions_angstrom": [[0.372, 0.447, 13.134], [4.119, 4.835, 10.328], [3.34, 7.57, 10.379], [3.596, 3.694, 6.414], [5.059, 10.08, 8.234], [8.792, 4.343, 11.36], [2.748, 4.385, 15.31], [3.252, 7.975, 14.713], [7.49, 5.326, 14.5], [3.766, 9.075, 10.876], [6.963, 6.134, 8.001], [6.933, 4.547, 8.292], [9.322, 9.873, 10.833], [4.485, 0.013, 5.024], [4.204, 4.977, 15.669], [4.47, 0.942, 7.538], [10.404, 9.735, 12.09], [0.477, 1.61, 7.681], [4.698, 9.013, 7.086], [1.615, 8.083, 6.873], [2.224, 6.913, 17.397], [10.344, 5.906, 9.102], [4.222, 6.594, 6.367], [-0.241, 3.961, 10.864], [7.736, 3.335, 10.656], [10.227, 4.294, 7.023], [6.672, 10.283, 8.4], [3.308, 6.058, 11.053], [3.896, 1.477, 12.525], [5.058, 1.201, 6.021], [8.732, 3.873, 12.905], [3.952, 9.093, 5.622], [10.043, -0.006, 9.518], [4.401, 7.62, 5.086], [2.312, 8.982, 5.664], [0.42, 6.954, 6.8], [2.796, 3.101, 14.342], [8.428, 6.353, 7.299], [4.129, 3.388, 9.539], [5.656, 6.439, 7.109], [9.609, 1.22, 13.79], [4.059, 3.789, 7.962], [2.703, 1.265, 11.442], [3.1, 2.308, 10.231], [7.069, 3.19, 9.168], [4.502, 2.638, 5.57], [7.608, 0.792, 7.502], [0.862, 3.185, 7.498], [8.03, 2.126, 8.373], [7.686, 7.266, 10.747], [1.149, 10.098, 14.31], [0.72, 4.839, 9.94], [9.959, 5.845, 7.54], [2.048, 3.235, 6.398], [8.152, 0.34, 11.352], [10.395, 0.1, 7.935], [6.861, 7.027, 9.351], [1.39, 3.783, 8.925], [3.802, 5.15, 5.766], [6.79, 7.645, 12.009], [4.67, 9.676, 9.697], [8.996, 0.065, 7.072], [1.714, 5.659, 10.887], [4.052, 2.116, 14.018], [0.916, 9.347, 7.674], [9.019, 5.084, 14.062], [5.599, 2.672, 9.62], [4.39, 9.041, 12.334], [6.688, 1.162, 6.186], [3.483, 6.273, 12.616], [2.917, 7.122, 7.282], [8.376, 5.827, 11.038], [3.832, 2.129, 20.632], [10.058, 3.056, 17.922], [2.736, 2.08, 18.348], [6.43, -0.416, 24.942], [6.239, 4.176, 15.75], [9.341, 8.674, 18.079], [8.36, 5.36, 23.301], [9.925, 4.409, 15.252], [6.13, 7.79, 20.976], [9.624, 3.32, 22.56], [9.195, 6.441, 17.117], [8.169, 3.371, 18.942], [0.566, 5.942, 16.491], [7.337, 6.568, 18.967], [2.56, 0.247, 19.092], [2.358, 6.568, 19.535], [-0.183, 1.656, 21.525], [4.957, 5.16, 23.811], [3.138, 6.943, 21.361], [5.264, 1.682, 22.088], [9.007, 1.712, 19.984], [3.27, 8.752, 23.769], [5.572, 9.601, 20.149], [9.983, 5.23, 22.015], [7.296, 6.938, 22.595], [2.871, 4.628, 19.758], [5.233, 2.684, 16.876], [5.025, 9.016, 16.127], [6.342, 4.162, 24.785], [9.217, 0.562, 16.857], [0.062, 6.861, 23.065], [5.19, 9.203, 23.751], [9.489, 6.739, 19.236], [0.629, 5.551, 18.59], [7.104, 2.027, 22.852], [5.913, 5.429, 21.965], [4.364, 6.968, 18.878], [3.617, 9.816, 20.774], [1.682, 1.823, 22.686], [8.813, 6.901, 21.22], [2.434, -0.105, 22.514], [5.755, 7.231, 23.921], [6.103, 6.44, 16.328], [5.732, 6.008, 19.994], [0.6, 7.493, 20.26], [6.075, -0.384, 22.134], [4.316, 3.447, 22.788], [9.152, 4.761, 20.072], [3.203, 5.892, 24.313], [2.56, 3.412, 21.695], [8.779, 9.461, 20.46], [8.524, -0.008, 18.86], [8.238, 8.618, 23.212], [9.582, 0.152, 22.656], [7.152, 1.589, 18.177], [8.594, 1.747, 24.891], [1.186, 0.26, 20.625], [1.53, 4.986, 22.279], [4.15, 0.638, 23.338], [1.396, 3.554, 18.595], [6.081, 1.094, 20.294], [7.872, 0.276, 23.772], [6.822, 9.368, 18.344], [9.869, 8.641, 21.96], [7.996, 3.403, 23.986], [7.683, 4.035, 17.123], [0.941, 3.006, 20.451], [6.139, 3.928, 19.507], [2.153, 7.019, 23.069], [1.148, 8.95, 22.817], [5.039, 2.262, 18.863], [7.484, 7.627, 17.159], [2.58, 10.215, 10.928], [9.924, 6.216, 13.354], [10.008, 9.335, 16.128], [1.298, 1.483, 12.244], [0.478, 7.699, 15.426], [5.435, 2.954, 13.988], [9.308, 2.549, 16.061], [6.216, 0.486, 16.33], [8.844, 8.365, 10.483], [7.842, 8.799, 15.583], [4.119, 7.022, 16.637], [7.466, 2.29, 15.176], [2.873, 9.805, 15.678], [1.471, 7.34, 13.42], [4.055, 0.912, 15.113], [1.859, 4.139, 16.652], [5.766, 8.252, 13.868], [1.8, 9.934, 17.436], [6.432, -0.06, 13.964], [7.41, 1.649, 12.97], [4.55, 0.2, 18.471], [1.806, 5.573, 14.718]]}, "run_times": ["melt and quench of 2 cells with the learned potential PET-MAD, 64 runs (166 atoms): 2,127 to 7,478 s each on 4 vCPUs (AMD EPYC, Intel Xeon).", "r²SCAN relaxation, 128 runs (166 atoms): 109 to 1,569 s each on 16 vCPUs (AMD EPYC, Intel Xeon).", "HSE06 single point, 4 runs (166 atoms): 486 to 1,029 s each on 16 vCPUs (AMD EPYC, Intel Xeon)."]}